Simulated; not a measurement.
{"formula": "C13H12ClNO", "space_group": "P-1", "property": "Bader charges", "method": {"name": "r²SCAN+rVV10, with Bader's analysis of the density", "program": "our DFT code", "known_error": "In our tests on over 100 crystals, our DFT code's and VASP's mean charges of an element differed by 0.01 e in the median, and by about 0.3 e at most, in perchlorates, where our DFT code's match a calculation with all the electrons."}, "notes": ["Sites are numbered by element in the order of the structure's list, and are given only where an element's atoms differ by 0.05 e or more.", "A Bader charge is not an oxidation state: in a salt it's usually smaller, and in an alloy it also counts how the atoms share the space.", "Our own script averages the atoms' charges, and gives any maximum of the density on a bond between two like atoms of a non-metal or metalloid to those atoms.", "The remaining notes are on the crystal's structure and ground state.", "In a crystal of molecules, the gap in r²SCAN+rVV10 was typically 35 to 45% narrower than by G₀W₀ in our tests."], "structure": {"cell": {"a": 5.487, "b": 7.69, "c": 12.9, "alpha": 84.05, "beta": 89.05, "gamma": 87.74}, "sites": [["C", "2i", 0.0263, 0.2243, 0.3973], ["C", "2i", 0.0971, 0.7917, 0.8093], ["C", "2i", 0.1175, 0.125, 0.2307], ["C", "2i", 0.1803, 0.1334, 0.3335], ["C", "2i", 0.1893, 0.6948, 0.6402], ["C", "2i", 0.2057, 0.6209, 0.1482], ["C", "2i", 0.2285, 0.6316, 0.2543], ["C", "2i", 0.2505, 0.7017, 0.7439], ["C", "2i", 0.3422, 0.6841, 0.9619], ["C", "2i", 0.3678, 0.7014, 0.0759], ["C", "2i", 0.4148, 0.197, 0.7809], ["C", "2i", 0.4201, 0.7221, 0.2894], ["C", "2i", 0.4427, 0.2048, 0.8878], ["H", "2i", -0.0004, 0.807, 0.9598], ["H", "2i", 0.0584, 0.5482, 0.1205], ["H", "2i", 0.0996, 0.5687, 0.3089], ["H", "2i", 0.2352, 0.0523, 0.1807], ["H", "2i", 0.2323, 0.0127, 0.9342], ["H", "2i", 0.3076, 0.6235, 0.59], ["H", "2i", 0.2637, 0.1272, 0.754], ["H", "2i", 0.2975, 0.5492, 0.951], ["H", "2i", 0.3476, 0.0698, 0.3639], ["H", "2i", 0.4176, 0.635, 0.7721], ["H", "2i", 0.4407, 0.7302, 0.3721], ["H", "2i", 0.5149, 0.7099, 0.9211], ["O", "2i", 0.2866, 0.1251, 0.9588], ["N", "2i", 0.154, 0.8069, 0.9143], ["Cl", "2i", 0.1083, 0.2393, 0.5257]], "relaxed_in": "r²SCAN+rVV10", "starting_structure": "a measured one from the Crystallography Open Database"}, "values": {"mean_charges_e": {"C": 0.08, "H": 0.14, "O": -1.24, "N": -1.2, "Cl": -0.27}, "charges_of_unlike_sites_e": {"C1": 0.04, "C2": 0.35, "C3": -0.03, "C4": 0.02, "C5": 0.01, "C6": -0.05, "C7": -0.03, "C8": -0.03, "C9": 0.35, "C10": -0.01, "C11": -0.04, "C12": -0.04, "C13": 0.53, "H1": 0.45, "H2": 0.03, "H3": 0.07, "H4": 0.07, "H5": 0.62, "H6": 0.07, "H7": 0.06, "H8": 0.02, "H9": 0.08, "H10": 0.08, "H11": 0.05, "H12": 0.05}, "mean_basin_volumes_Å3": {"C": 10.3, "H": 5.9, "O": 15.6, "N": 12.1, "Cl": 32.1}}, "ground_state": {"method": "r²SCAN+rVV10", "program": "our DFT code", "energy_above_hull_meV_per_atom": 221, "magnetic_order": "none"}, "notes_on_the_results": {"notes": ["The basins leave out 2% of the cell, where the density is under 0.001 electrons per bohr³.", "The remaining notes are on the crystal's structure and ground state.", "Its volume ends 6% smaller than in the measured structure from which it began. The calculation leaves out thermal and zero-point expansion."]}, "run_times": {"this_property": ["Our DFT code, r²SCAN+rVV10 single point with Bader charges (56 atoms, 80 k-points): 58 s on 16 vCPUs (Intel Xeon)."]}}